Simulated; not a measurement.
{"material": "amorphous SiO₂/largely crystalline HfO₂ with an oxide layer of 50% La and 50% Na", "family": "dipole layers between amorphous silica and largely crystalline hafnia", "design": {"dopant": "Na", "codopant": "La", "share": 50}, "added_cations_1e14_per_cm2": {"La": 3.63, "Na": 3.63}, "method": "Learned potentials made this structure. NEP89 quenched the two films, and PET-MAD relaxed them, and then, with every mass set to 25 u, melted the middle of the stack at 5000 K, held it at 3200 K for 4.5 ps, cooled it to 1400 K in 9 ps and then to 100 K, and relaxed it. r²SCAN at 500 eV (PAW, Γ point, dipole correction) then relaxed it for up to 12 steps, towards 0.12 eV/Å. Atoms tagged 0 stayed where the potentials put them, and those tagged 2 moved as one body. The undoped stacks' and crystalline oxides' values were calculated beforehand in the DFT code, with the same PAW files. A threshold shift is the vacuum step of a blank, which is the same stack with a layer of HfO₂, less this stack's.", "check_against_measurements": "This method missed its check: for six elements, differences between mean shifts were 0.32 V off, where 0.25 was allowed and predicting no change gives 0.44. That supports a large change's direction, and not its size. The other quantities are unchecked. No measured shift was compared for Na.", "limits": "There is no silicon channel, gate metal or fixed charge, and the layer was put at the interface by hand. The potentials have no explicit long-range electrostatics. PET-MAD's energies favour large dipoles more than r²SCAN's do, so it probably exaggerates differences between layers. The slab's free faces can set its gap. The melt's height is fixed by an assumed volume for each oxide, which the added thickness mostly repeats.", "note": "This is one small glass. Its step scatters from glass to glass by 0.6 to 1.2 V, depending on the layer, so only the mean of many is a prediction. A state's shares are as the DFT code divides it among the atoms, and another division would give other shares.", "zero_of_the_shifts": "The blank only adds HfO₂ to HfO₂, which should shift nothing, yet its vacuum step lies 0.26 ± 0.05 V from that of the stack with no layer, for an unknown cause. So the zero of these shifts is unsure by about that much, and those from the blank were mostly more negative than the measured ones.", "threshold_shift_of_all_cells_V": {"mean": -1.167, "standard_error": 0.083, "cells": 125, "mean_from_the_stack_with_no_layer": -0.897}, "r2SCAN": {"vacuum_step_hafnia_less_silica_eV": 0.249, "slab_gap_eV": 3.661, "highest_filled_state_shares": {"O": 0.94, "Si": 0.0, "Hf": 0.06, "Na": 0.0, "La": 0.0}, "lowest_empty_state_shares": {"O": 0.63, "Si": 0.15, "Hf": 0.08, "Na": 0.09, "La": 0.05}, "threshold_shift_V": -1.165, "largest_force_left_eV_per_angstrom": 0.953, "dopants": {"La": {"effective_coordination_number": 6.02, "oxygen_bond_angstrom": 2.464, "share_of_its_oxygens_on_Si": 0.3, "share_of_its_oxygens_on_Hf": 0.83}, "Na": {"effective_coordination_number": 4.08, "oxygen_bond_angstrom": 2.405, "share_of_its_oxygens_on_Si": 0.81, "share_of_its_oxygens_on_Hf": 0.5}}, "Si_O_Si_bridges": 42, "oxygens_on_one_Si": 12, "O_O_bonds": 0}, "structure_from_the_learned_potentials": {"cell_angstrom": [10.5, 10.5, 29.0], "elements": "O O O O O O O O O O Si O O Si O Si O Si Si Si O O Si O Si Si O O O O O O O O O Si Si Si Si O O O O Si Si Si Si O O O O O O Si O Si Si Si O Si Si O O O Si O O O O O O O O O Hf O O Hf O O O O Hf Hf O Hf Hf O O O O O O O Hf Hf Hf O O O Hf O O O O Hf O O O O O Hf Hf O O O O Hf O O O Hf Hf O O Hf Hf O O O Hf O Hf O O Hf Hf O Hf O Hf O O O Na O O La O Na O La La Na O La Na O O O", "tags": "1111110101100110011011001100011111101000000011001010110101000101010000002122121222221111211211111221122111122212122222112121221122222111112122111111111111111111", "positions_angstrom": [[2.512, 8.445, 11.67], [3.034, 4.135, 13.791], [9.781, 10.028, 10.929], [1.482, 0.51, 9.889], [9.891, 5.07, 11.037], [1.299, 5.743, 18.23], [4.453, 9.65, 6.808], [0.556, 3.795, 13.011], [8.537, 1.467, 6.359], [8.345, 7.144, 10.582], [2.898, 6.941, 11.899], [7.376, 3.233, 5.046], [0.946, 4.693, 7.048], [2.032, 3.059, 13.088], [5.784, 0.132, 10.658], [6.876, 3.673, 8.97], [5.668, 2.308, 6.571], [6.702, 0.098, 12.046], [1.272, 2.097, 10.338], [7.638, 4.477, 6.087], [7.5, 4.705, 10.036], [6.964, 2.122, 9.439], [7.037, 1.801, 5.831], [3.736, 7.984, 8.867], [10.223, 2.924, 17.032], [0.023, 10.296, 9.52], [4.227, 7.091, 6.46], [0.634, 2.072, 6.64], [2.06, 8.692, 6.941], [7.725, 6.479, 15.361], [1.421, 6.179, 12.246], [3.735, 6.154, 10.634], [7.939, 1.136, 11.903], [10.301, 2.051, 11.066], [9.516, 5.844, 13.54], [10.15, 5.696, 7.072], [7.87, 5.719, 13.956], [1.544, 3.213, 7.377], [5.978, 0.838, 9.218], [6.539, 0.26, 5.454], [0.088, 8.867, 8.774], [5.784, 6.479, 8.437], [7.687, 3.846, 7.585], [4.573, 2.698, 7.697], [7.117, 7.603, 11.568], [4.754, 6.994, 9.644], [0.469, 8.68, 7.192], [9.09, 5.178, 5.946], [5.758, 7.686, 10.705], [5.279, 3.87, 8.612], [7.029, 6.478, 12.738], [10.352, 9.984, 6.416], [2.333, 2.525, 11.525], [9.542, 0.838, 11.935], [9.738, 0.863, 8.546], [0.114, 5.255, 12.467], [5.798, 6.813, 6.829], [8.818, 5.692, 10.014], [4.536, 1.378, 8.653], [9.944, 0.983, 6.946], [3.575, 8.362, 7.278], [7.324, 4.223, 14.116], [6.461, 5.6, 6.0], [2.057, 1.854, 14.159], [6.073, 9.755, 6.671], [5.715, 0.55, 13.209], [9.519, 5.755, 8.565], [6.605, 8.215, 6.519], [3.15, 3.108, 7.036], [6.627, 10.364, 8.087], [1.504, 2.949, 8.965], [10.481, 7.232, 6.674], [4.728, 1.32, 22.136], [9.943, 5.323, 20.319], [1.226, 8.041, 23.526], [1.224, 9.295, 21.943], [1.449, 7.192, 15.278], [6.475, 5.457, 22.426], [7.01, 1.449, 16.498], [1.228, 6.57, 22.138], [6.474, 4.082, 23.896], [8.222, 9.297, 21.943], [9.976, 5.458, 22.426], [4.728, 2.79, 23.528], [6.505, 5.299, 20.358], [1.143, 4.402, 19.762], [8.062, 6.822, 19.843], [3.018, 0.019, 20.244], [8.226, 6.572, 22.136], [0.777, 3.637, 16.027], [0.335, 2.85, 18.583], [1.229, 4.044, 21.946], [3.062, 5.325, 20.178], [4.756, 2.446, 15.589], [8.607, 10.364, 16.257], [1.798, 1.216, 19.052], [3.081, 6.261, 15.008], [2.978, 1.642, 23.954], [2.976, 4.083, 23.904], [9.831, 8.84, 16.059], [5.418, 0.528, 15.199], [9.971, 1.643, 23.953], [2.978, 6.893, 23.954], [4.974, 5.246, 18.221], [8.045, 6.442, 17.95], [3.248, 6.275, 18.191], [3.156, 4.826, 16.411], [6.475, 9.333, 23.901], [8.226, 1.325, 22.127], [4.726, 6.572, 22.134], [5.138, 10.033, 17.986], [9.974, 0.207, 22.427], [4.896, 4.078, 19.836], [6.475, 6.891, 23.953], [9.976, 6.893, 23.952], [4.732, 9.296, 21.941], [4.723, 4.045, 21.945], [2.976, 0.207, 22.426], [2.79, 2.889, 19.621], [6.884, 9.576, 15.457], [1.225, 1.32, 22.143], [0.924, 8.941, 19.828], [4.728, 8.041, 23.526], [1.438, 9.755, 18.084], [2.976, 9.334, 23.895], [8.226, 2.791, 23.522], [6.558, 0.784, 18.521], [3.122, 7.955, 19.317], [8.226, 4.049, 21.94], [6.48, 1.64, 23.95], [8.225, 8.042, 23.527], [9.974, 4.085, 23.897], [6.478, 0.205, 22.425], [4.064, 7.226, 16.481], [3.801, 10.03, 15.292], [2.786, 2.941, 15.806], [4.708, 9.177, 19.846], [9.771, 7.931, 19.651], [1.226, 2.793, 23.53], [9.953, 1.399, 16.45], [2.977, 5.455, 22.43], [9.971, 9.334, 23.898], [2.355, 1.503, 17.11], [5.94, 2.722, 18.782], [0.386, 8.653, 12.494], [8.039, 10.008, 18.053], [10.047, 0.526, 13.394], [6.592, 3.827, 16.595], [8.887, 3.83, 16.926], [9.504, 2.696, 14.349], [0.18, 0.258, 20.106], [6.354, 7.86, 16.985], [9.988, 6.48, 16.571], [3.47, 10.366, 11.391], [6.191, 0.14, 20.334], [1.621, 9.99, 15.841], [5.202, 4.718, 12.759], [3.857, 6.662, 13.191], [7.322, 9.086, 12.177], [6.319, 7.93, 19.487]]}, "structure_after_r2SCAN": {"cell_angstrom": [10.5, 10.5, 29.0], "elements": "O O O O O O O O O O Si O O Si O Si O Si Si Si O O Si O Si Si O O O O O O O O O Si Si Si Si O O O O Si Si Si Si O O O O O O Si O Si Si Si O Si Si O O O Si O O O O O O O O O Hf O O Hf O O O O Hf Hf O Hf Hf O O O O O O O Hf Hf Hf O O O Hf O O O O Hf O O O O O Hf Hf O O O O Hf O O O Hf Hf O O Hf Hf O O O Hf O Hf O O Hf Hf O Hf O Hf O O O Na O O La O Na O La La Na O La Na O O O", "tags": "1111110101100110011011001100011111101000000011001010110101000101010000002122121222221111211211111221122111122212122222112121221122222111112122111111111111111111", "positions_angstrom": [[2.668, 8.429, 11.827], [3.461, 3.908, 13.45], [9.938, 10.027, 11.003], [1.528, 0.466, 9.73], [9.985, 5.037, 11.006], [2.173, 5.764, 17.964], [4.453, 9.65, 6.808], [0.86, 3.751, 12.91], [8.537, 1.467, 6.359], [8.425, 7.14, 10.508], [3.076, 6.916, 11.873], [7.376, 3.233, 5.046], [0.946, 4.693, 7.048], [2.319, 2.934, 12.884], [5.837, 0.116, 10.643], [6.876, 3.673, 8.97], [5.668, 2.308, 6.571], [6.815, 0.135, 11.964], [1.396, 1.999, 10.268], [7.638, 4.477, 6.087], [7.541, 4.682, 10.046], [6.962, 2.126, 9.414], [7.037, 1.801, 5.831], [3.736, 7.984, 8.867], [10.87, 2.906, 16.804], [0.053, 10.287, 9.523], [4.227, 7.091, 6.46], [0.634, 2.072, 6.64], [2.06, 8.692, 6.941], [8.038, 6.191, 15.29], [1.633, 6.126, 12.14], [3.795, 6.147, 10.561], [8.018, 1.178, 11.673], [10.471, 2.017, 11.097], [9.843, 5.835, 13.474], [10.15, 5.696, 7.072], [8.18, 5.668, 13.788], [1.544, 3.213, 7.377], [5.978, 0.838, 9.218], [6.539, 0.26, 5.454], [0.088, 8.867, 8.774], [5.784, 6.479, 8.437], [7.687, 3.846, 7.585], [4.573, 2.698, 7.697], [7.24, 7.642, 11.507], [4.799, 7.036, 9.636], [0.469, 8.68, 7.192], [9.09, 5.178, 5.946], [5.838, 7.666, 10.707], [5.279, 3.87, 8.612], [7.283, 6.551, 12.722], [10.352, 9.984, 6.416], [2.533, 2.43, 11.34], [9.584, 0.87, 11.896], [9.738, 0.863, 8.546], [0.363, 5.182, 12.35], [5.798, 6.813, 6.829], [8.871, 5.663, 10.02], [4.536, 1.378, 8.653], [9.944, 0.983, 6.946], [3.575, 8.362, 7.278], [7.701, 4.149, 13.762], [6.461, 5.6, 6.0], [2.345, 1.748, 13.992], [6.073, 9.755, 6.671], [5.937, 0.6, 13.198], [9.519, 5.755, 8.565], [6.605, 8.215, 6.519], [3.15, 3.108, 7.036], [6.627, 10.364, 8.087], [1.504, 2.949, 8.965], [10.481, 7.232, 6.674], [5.637, 1.324, 21.812], [10.834, 5.332, 20.011], [2.134, 8.045, 23.202], [2.132, 9.299, 21.619], [2.072, 7.278, 15.24], [7.383, 5.46, 22.101], [7.66, 1.516, 16.069], [2.137, 6.573, 21.814], [7.383, 4.086, 23.572], [9.131, 9.301, 21.619], [10.884, 5.462, 22.102], [5.636, 2.793, 23.203], [7.393, 5.349, 20.021], [1.993, 4.382, 19.468], [8.927, 6.958, 19.62], [3.909, 0.096, 19.911], [9.134, 6.576, 21.812], [1.411, 3.838, 15.929], [1.017, 2.851, 18.343], [2.137, 4.048, 21.622], [3.958, 5.31, 19.908], [5.248, 2.38, 15.424], [9.187, 10.477, 15.424], [2.559, 1.247, 18.75], [3.863, 6.666, 14.995], [3.886, 1.646, 23.629], [3.884, 4.087, 23.58], [10.369, 8.947, 15.171], [5.807, 0.41, 15.243], [10.879, 1.647, 23.629], [3.886, 6.897, 23.63], [5.772, 5.22, 17.901], [9.063, 6.596, 17.72], [4.093, 6.345, 18.071], [3.972, 4.965, 15.98], [7.384, 9.337, 23.577], [9.135, 1.329, 21.803], [5.634, 6.576, 21.81], [5.949, 10.226, 17.54], [10.882, 0.211, 22.102], [5.84, 4.099, 19.539], [7.383, 6.894, 23.629], [10.884, 6.897, 23.628], [5.64, 9.3, 21.617], [5.631, 4.048, 21.621], [3.884, 0.211, 22.102], [3.575, 2.899, 19.254], [7.372, 9.6, 15.024], [2.133, 1.324, 21.819], [1.831, 8.919, 19.589], [5.636, 8.045, 23.201], [2.272, 9.769, 17.836], [3.884, 9.338, 23.571], [9.134, 2.795, 23.198], [7.528, 0.816, 18.115], [3.957, 8.004, 19.194], [9.134, 4.053, 21.616], [7.389, 1.644, 23.626], [9.133, 8.045, 23.203], [10.883, 4.088, 23.573], [7.386, 0.208, 22.101], [4.882, 7.464, 16.471], [4.194, 9.859, 14.852], [3.362, 3.079, 15.455], [5.559, 9.325, 19.525], [10.647, 7.991, 19.568], [2.134, 2.797, 23.206], [10.604, 1.433, 16.148], [3.885, 5.459, 22.106], [10.879, 9.338, 23.574], [2.938, 1.595, 16.774], [6.84, 2.747, 18.472], [0.574, 8.344, 13.018], [8.782, 9.949, 17.362], [9.822, 0.708, 13.468], [7.078, 3.825, 16.257], [9.523, 3.826, 16.641], [9.643, 2.877, 14.208], [1.034, 0.242, 19.845], [7.328, 7.96, 16.756], [10.77, 6.047, 16.246], [3.911, 9.998, 12.753], [7.101, 0.179, 19.941], [2.054, 10.096, 15.655], [5.482, 4.576, 12.562], [4.202, 6.611, 13.02], [7.447, 9.128, 12.075], [7.149, 8.006, 19.186]]}, "run_times": ["melt and quench of 2 cells with the learned potential PET-MAD, 64 runs (160 atoms): 2,275 to 6,032 s each on 4 vCPUs (AMD EPYC, Intel Xeon).", "r²SCAN relaxation, 125 runs (160 atoms): 146 to 963 s each on 16 vCPUs (AMD EPYC, Intel Xeon).", "HSE06 single point, 4 runs (160 atoms): 442 to 851 s each on 16 vCPUs (AMD EPYC, Intel Xeon)."]}